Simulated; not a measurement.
{"formula": "FrInP2S7", "space_group": "C2", "property": "refractive index and optical absorption", "method": {"name": "r²SCAN+rVV10 by independent particles, moved to HSE06's gap, without excitons, local fields, phonons or spin–orbit coupling", "program": "dft", "known_error": "In our tests on 54 crystals with direct gaps over 1.2 eV, it missed the refractive index measured below the gap by 3% on average, while Abbe numbers were about a quarter too high, and absorption near the edge was often only half the measured."}, "notes": ["Local fields, which are strong in a molecule or a molecular ion, would lower the index most along its bonds, and can halve the birefringence.", "The onsets share the error of HSE06's gap. In our tests on 150 semiconductors to which it gave 1 to 4 eV, HSE06 missed the measured gap by 0.3 eV on average, and was up to about 1 eV too narrow in ionic ones.", "Coordinates of k are in the reciprocal axes of the conventional cell.", "The remaining notes are on the crystal's structure and ground state.", "Nearly all the compounds of Fr from which the hull is built are copies of like elements' compounds, so a missing competing phase is likelier than usual.", "The gap in r²SCAN+rVV10 is typically 20 to 30% too narrow, by our tests."], "structure": {"cell": {"a": 8.857, "b": 9.874, "c": 6.732, "beta": 97.92}, "sites": [["Fr", "2a", 0, 0, 0], ["In", "2b", 0, 0.6009, 0.5], ["P", "4c", 0.1943, 0.2554, 0.5862], ["S", "2b", 0, 0.1265, 0.5], ["S", "4c", 0.1309, 0.4166, 0.7407], ["S", "4c", 0.1699, 0.6381, 0.2159], ["S", "4c", 0.2023, 0.7864, 0.6587]], "relaxed_in": "r²SCAN+rVV10", "starting_structure": "a guess, made by putting other elements into another crystal's structure, with its cell estimated from like compounds, by learned potentials and a fit to DFT's volumes"}, "values": {"refractive_index_at_long_wavelengths": 2.21, "electronic_permittivity": 4.89, "refractive_index_at_589_nm": 2.31, "refractive_index_at_589_nm_by_polarisation": {"perpendicular to the ab plane": 2.24, "along b": 2.32, "along a": 2.38}, "birefringence_at_long_wavelengths": 0.103, "birefringence_at_589_nm": 0.138, "abbe_number": 15, "onset_of_direct_absorption_at_1_per_μm_eV": 3.37, "onset_above_band_gap_eV": 0.25, "onset_of_direct_absorption_at_10_per_μm_eV": 3.58, "direct_absorption_at_589_nm_per_μm": 0, "efficiency_of_an_ideal_solar_cell_0.5_μm_thick_by_direct_absorption_percent": 2.3}, "ground_state": {"method": "r²SCAN+rVV10", "program": "dft", "energy_above_hull_meV_per_atom": 0, "magnetic_order": "none"}, "notes_on_the_results": {"notes": ["Every transition is moved up by 0.67 eV, which makes the least direct gap 3.15 eV, as in HSE06. The band gap in HSE06 is 3.12 eV, and without phonons nothing is absorbed between the two.", "The transition across r²SCAN+rVV10's least direct gap, at a point near k = (0.16, 0, −0.25), is weak: its Kane energy 2|p|²/m is 0.07 eV, as a mean over polarisations. The first transition at that point whose mean Kane energy is 1 eV or more lies 1.59 eV higher.", "Some polarisation reaches 1 per μm at 3.34 eV, and at 3.49 eV all of them do, a spread of 0.15 eV. The first polarisation lies along b and the last along c, 90° apart.", "Up to 10 eV, the mean ε₂, smoothed by 0.1 eV, has peaks of 6.4 at 5.9 eV and 7.8 at 7.9 eV.", "Sunlight (AM1.5G) offers 1.3 mA/cm² above the band gap of 3.12 eV, of which a film 500 nm thick on a mirror, with no reflection at its front, absorbs 0.9. With only the radiative loss of a perfect absorber with that gap, a film's efficiency would be 2.3%."]}, "run_times": {"this_property": ["HSE06 single point with band energies (11 atoms, 45 k-points, bands at 8 k-points): 26 s on 16 vCPUs (AMD EPYC).", "r²SCAN+rVV10 single point with independent-particle optics, 2 runs (11 atoms, 75 k-points): 32 s (1 k-point for the optics, 21 empty bands) and 3.4 min (53 empty bands, k·p interpolation between the k-points) on 4 vCPUs (AMD EPYC).", "Together these used 23 vCPU-minutes."]}}